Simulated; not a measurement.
{"material": "P-6m2 MoP(10-11) on Fm-3m Al(111)", "family": "joints between two conductors", "design": {"substrate": "Al", "film": "MoP", "fit": 1}, "method": "One abrupt interface between two stoichiometric slabs in vacuum, at 0 K, with the film strained to the substrate. Indices are on the axes of each space group's standard setting. Each crystal was relaxed beforehand in r²SCAN+rVV10 in VASP. The learned potential PET-MAD ranked its faces and endings, and with D3 chose the arrangement, and but for magnetic metals and some other magnets set the film's thinning and inner displacements and each slab's far face, which DFT holds as they are. r²SCAN+rVV10 in our DFT code (PAW, 480 eV, dipole correction) relaxed up to 6 Å on each side of the interface, and the same atoms of each slab alone, for up to three pairs of endings. The values are those of the pair with the highest work of separation less the cost of its two cuts, which is the potential's less what the bare slabs gain in DFT.", "check_against_measurements": {"summary": "The works were compared with published values for 30 pairs. The 6 pairs of solid elements, whose values rest on estimated surface energies, were 0.27 J/m² off (root mean square), but the 24 of a metal on a carbide, nitride or boride, mostly measured as liquid drops and then raised by 28% (the median by which the solid metals' calculated surface energies exceed their liquids' measured surface tensions), were 1.3 J/m² too high on average, and their differences hardly beat predicting none (1.15 against 1.26 J/m²). The work functions of 41 faces, nearly all of elements, were 0.31 eV off, and 0.11 eV too low on average. Works between other compounds, and the distance, are unchecked. About a fifth of the library was added after this comparison: most of its magnets, ordered alloys and semimetals, every crystal of over 24 atoms, and those with Pr, Nd or a noble gas.", "properties": {"work of separation": {"bar": "missed, with an error in a change of 1.18 J/m², against a bar of 0.45 and 1.44 for predicting no change", "least_change_taken_as_resolved": "1.45 J/m²"}, "contact potential": {"bar": "missed, with an error in a change of 0.41 eV, against a bar of 0.30 and 0.82 for predicting no change", "least_change_taken_as_resolved": "0.45 eV"}}}, "warnings": ["Nothing tests how far the two crystals would react in time, or whether this interface could be grown. Other faces, endings or oxygen contents can give very different values."], "substrate": {"formula": "Al", "space_group": "Fm-3m", "lattice_lengths_A": [3.978, 3.978, 3.978], "face": "(111)", "cells_in_the_ending": 1, "outer_planes_before_relaxing": "Al, Al at 2.3 Å", "bare_work_function_eV": 4.1}, "film": {"formula": "MoP", "space_group": "P-6m2", "lattice_lengths_A": [3.229, 3.229, 3.18], "face": "(10-11)", "cells_in_the_ending": 1, "outer_planes_before_relaxing": "Mo, P at 0.4 Å, Mo at 2.1 Å, P at 2.5 Å", "on_the_relaxed_bare_face": "each element's outermost atom lies at a depth of 0.0 Å for Mo and 0.0 Å for P", "note": "The lattice lengths are the unstrained crystal's, and the bare levels the strained film's.", "bare_work_function_eV": 4.31}, "fit": "6 cells of MoP(10-11) on 12 of Al(111), with [10-1-2] along [01-1], in 82.2 Å² and 144 atoms; the film is strained by +0.6% and −0.4% in the plane and +0.1% along its normal", "values": {"work_of_separation_J_per_m2": 3.1, "shortest_distance_across_A": 2.48, "contact_potential_eV": 0.21}, "standard_errors": {}, "definitions": {"work_of_separation_J_per_m2": "The energy to part the interface into two relaxed slabs, with the film still strained.", "shortest_distance_across_A": "The shortest distance between an atom of the substrate and one of the film.", "contact_potential_eV": "The film's work function less the substrate's, on the bare faces that join."}, "search": ["the learned potential PET-MAD, with D3's dispersion, relaxed 32 placings, and has a work of separation of 3.18 J/m² for this one", "MoP ends, before relaxing and in one cell of its face, in Mo, P at 0.4 Å, Mo at 2.1 Å, P at 2.5 Å"], "other_endings": [], "bonding": "shortest distance across 2.48 Å (P–Al, the film's atom first); contacts within 1.17 times their covalent radii and 0.7 Å of both atoms' shortest: P–Al 7.3 per nm² at 2.48–2.63 Å, Mo–Al 23.1 per nm² at 2.56–3.16 Å", "structure": {"cell_A": [[-4.219, -7.308, 0.0], [8.438, -4.872, 0.0], [0.0, 0.0, 38.4]], "symbols": "Al Al Al Al Al Al Al Al Al Al Al Al Al Al Al Al Al Al Al Al Al Al Al Al Al Al Al Al Al Al Al Al Al Al Al Al Al Al Al Al Al Al Al Al Al Al Al Al Al Al Al Al Al Al Al Al Al Al Al Al Al Al Al Al Al Al Al Al Al Al Al Al P Mo P Mo P Mo P Mo P Mo P Mo P Mo P Mo P Mo P Mo P Mo P Mo P Mo P Mo P Mo P Mo P Mo P Mo P Mo P Mo P Mo P Mo P Mo P Mo P Mo P Mo P Mo P Mo P Mo P Mo P Mo P Mo P Mo P Mo P Mo P Mo", "substrate_atoms": 72, "positions_from_the_learned_potential_A": [[-0.0, -6.5, 6.95], [-1.4, -5.69, 9.27], [-1.41, -7.31, 11.57], [-0.0, -6.5, 13.86], [-1.41, -5.68, 16.13], [-1.36, -7.33, 18.35], [-1.41, -4.07, 6.95], [5.63, -8.12, 9.27], [-2.81, -4.87, 11.57], [-1.41, -4.06, 13.86], [5.57, -8.14, 16.16], [5.59, -9.76, 18.5], [4.22, -8.94, 6.95], [2.81, -8.12, 9.27], [2.81, -9.74, 11.57], [4.22, -8.93, 13.86], [2.83, -8.12, 16.14], [2.76, -9.66, 18.42], [2.81, -6.5, 6.95], [1.41, -5.69, 9.27], [1.41, -7.31, 11.57], [2.81, -6.5, 13.86], [1.41, -5.63, 16.12], [1.41, -7.22, 18.19], [1.4, -4.07, 6.95], [0.0, -3.25, 9.27], [0.0, -4.87, 11.57], [1.41, -4.06, 13.86], [0.01, -3.28, 16.16], [0.0, -4.9, 18.61], [-0.0, -1.63, 6.95], [7.03, -5.69, 9.27], [-1.41, -2.44, 11.57], [-0.0, -1.62, 13.86], [7.03, -5.68, 16.1], [6.96, -7.38, 18.23], [5.62, -6.5, 6.95], [4.22, -5.69, 9.27], [4.22, -7.31, 11.57], [5.63, -6.5, 13.86], [4.22, -5.69, 16.17], [4.11, -7.28, 18.72], [4.22, -4.07, 6.95], [2.81, -3.25, 9.27], [2.81, -4.87, 11.57], [4.22, -4.06, 13.86], [2.84, -3.23, 16.21], [2.83, -4.81, 18.48], [2.81, -1.63, 6.95], [1.41, -0.82, 9.27], [1.41, -2.44, 11.57], [2.81, -1.62, 13.86], [1.4, -0.83, 16.16], [1.24, -2.34, 18.44], [-2.81, -6.5, 6.95], [4.22, -10.56, 9.27], [0.0, -0.0, 11.57], [-2.81, -6.5, 13.86], [4.23, -10.57, 16.17], [4.21, -12.16, 18.46], [7.03, -4.07, 6.95], [5.63, -3.25, 9.27], [5.63, -4.87, 11.57], [7.03, -4.06, 13.86], [1.39, -10.53, 16.21], [5.77, -4.9, 18.37], [1.4, -8.94, 6.95], [0.0, -8.12, 9.27], [0.0, -9.74, 11.57], [1.41, -8.93, 13.86], [-0.02, -8.14, 16.13], [4.19, -2.52, 18.95], [0.58, -8.84, 31.45], [3.59, -3.64, 30.94], [2.49, -2.28, 29.31], [0.59, -8.83, 28.94], [-0.52, -7.5, 27.22], [2.49, -2.28, 26.86], [4.2, -2.58, 25.11], [-0.53, -7.51, 24.77], [1.89, -3.34, 23.05], [4.18, -2.59, 22.68], [-1.15, -8.5, 20.82], [-1.6, -6.09, 20.63], [4.1, -6.0, 31.45], [2.88, -8.11, 30.94], [1.79, -6.75, 29.31], [4.11, -5.98, 28.94], [3.0, -4.65, 27.22], [1.79, -6.75, 26.86], [3.49, -7.04, 25.12], [2.99, -4.67, 24.78], [1.17, -7.82, 23.05], [3.48, -7.05, 22.69], [2.35, -5.76, 20.88], [1.95, -3.38, 20.67], [3.4, -10.47, 31.45], [6.4, -5.27, 30.94], [5.31, -3.91, 29.31], [3.41, -10.45, 28.94], [2.29, -9.12, 27.22], [5.31, -3.9, 26.86], [7.01, -4.2, 25.11], [2.28, -9.14, 24.78], [4.69, -4.96, 23.05], [7.0, -4.2, 22.67], [1.72, -10.18, 20.85], [1.18, -7.85, 20.66], [-1.53, -2.75, 31.45], [-2.74, -4.86, 30.94], [4.6, -8.37, 29.31], [-1.52, -2.74, 28.94], [5.81, -6.28, 27.22], [4.6, -8.37, 26.86], [-2.13, -3.79, 25.12], [5.8, -6.29, 24.77], [3.99, -9.42, 23.06], [-2.13, -3.78, 22.68], [5.26, -7.26, 20.89], [4.61, -4.92, 20.66], [-2.23, -7.22, 31.45], [0.77, -2.02, 30.94], [-0.32, -0.66, 29.31], [-2.22, -7.2, 28.94], [-3.33, -5.87, 27.22], [-0.32, -0.66, 26.86], [1.38, -0.95, 25.11], [-3.34, -5.89, 24.77], [-0.92, -1.7, 23.03], [1.38, -0.95, 22.66], [-3.9, -6.84, 20.89], [4.03, -9.34, 20.67], [1.29, -4.38, 31.45], [0.07, -6.48, 30.94], [-1.02, -5.13, 29.31], [1.3, -4.36, 28.94], [0.19, -3.03, 27.22], [-1.02, -5.12, 26.86], [0.68, -5.42, 25.12], [0.18, -3.04, 24.77], [-1.63, -6.18, 23.04], [0.67, -5.43, 22.69], [-0.39, -3.99, 20.89], [-0.87, -1.61, 20.59]], "relaxed_positions_A": [[-0.0, -6.5, 6.95], [-1.4, -5.69, 9.27], [-1.41, -7.31, 11.57], [0.0, -6.5, 13.86], [-1.41, -5.69, 16.13], [-1.35, -7.34, 18.36], [-1.41, -4.07, 6.95], [5.63, -8.12, 9.27], [-2.81, -4.87, 11.57], [-1.41, -4.06, 13.86], [5.6, -8.13, 16.15], [5.63, -9.73, 18.51], [4.22, -8.94, 6.95], [2.81, -8.12, 9.27], [2.81, -9.74, 11.57], [4.22, -8.93, 13.86], [2.84, -8.13, 16.13], [2.76, -9.68, 18.42], [2.81, -6.5, 6.95], [1.41, -5.69, 9.27], [1.41, -7.31, 11.57], [2.81, -6.5, 13.86], [1.4, -5.63, 16.12], [1.43, -7.24, 18.2], [1.4, -4.07, 6.95], [0.0, -3.25, 9.27], [0.0, -4.87, 11.57], [1.41, -4.06, 13.86], [0.01, -3.27, 16.15], [0.06, -4.91, 18.66], [-0.0, -1.63, 6.95], [7.03, -5.69, 9.27], [-1.41, -2.44, 11.57], [0.0, -1.62, 13.86], [7.03, -5.69, 16.1], [6.98, -7.38, 18.26], [5.62, -6.5, 6.95], [4.22, -5.69, 9.27], [4.22, -7.31, 11.57], [5.63, -6.5, 13.86], [4.24, -5.67, 16.16], [4.13, -7.29, 18.73], [4.22, -4.07, 6.95], [2.81, -3.25, 9.27], [2.81, -4.87, 11.57], [4.22, -4.06, 13.86], [2.85, -3.24, 16.21], [2.84, -4.84, 18.49], [2.81, -1.63, 6.95], [1.41, -0.82, 9.27], [1.41, -2.44, 11.57], [2.81, -1.62, 13.86], [1.4, -0.83, 16.14], [1.26, -2.34, 18.42], [-2.81, -6.5, 6.95], [4.22, -10.56, 9.27], [0.0, 0.0, 11.57], [-2.81, -6.5, 13.86], [4.25, -10.57, 16.18], [4.24, -12.14, 18.53], [7.03, -4.07, 6.95], [5.63, -3.25, 9.27], [5.63, -4.87, 11.57], [7.03, -4.06, 13.86], [1.4, -10.53, 16.2], [5.79, -4.9, 18.38], [1.4, -8.94, 6.95], [0.0, -8.12, 9.27], [0.0, -9.74, 11.57], [1.41, -8.93, 13.86], [-0.02, -8.12, 16.12], [4.19, -2.55, 18.94], [0.6, -8.81, 31.48], [3.6, -3.61, 30.97], [2.51, -2.25, 29.34], [0.61, -8.79, 28.98], [-0.5, -7.46, 27.25], [2.51, -2.25, 26.89], [4.2, -2.57, 25.13], [-0.52, -7.5, 24.8], [1.87, -3.37, 23.07], [4.17, -2.62, 22.68], [-1.15, -8.54, 20.87], [-1.61, -6.13, 20.64], [4.11, -5.97, 31.48], [2.9, -8.08, 30.97], [1.81, -6.72, 29.34], [4.13, -5.95, 28.98], [3.01, -4.62, 27.25], [1.81, -6.71, 26.89], [3.5, -7.03, 25.14], [2.99, -4.66, 24.81], [1.15, -7.84, 23.08], [3.47, -7.08, 22.69], [2.34, -5.79, 20.88], [1.92, -3.4, 20.65], [3.41, -10.43, 31.48], [6.42, -5.23, 30.97], [5.32, -3.87, 29.34], [3.42, -10.42, 28.98], [2.31, -9.09, 27.25], [5.32, -3.87, 26.89], [7.01, -4.19, 25.14], [2.29, -9.12, 24.81], [4.67, -4.99, 23.08], [6.99, -4.22, 22.68], [1.71, -10.21, 20.88], [1.16, -7.88, 20.66], [-1.51, -2.72, 31.48], [-2.73, -4.83, 30.97], [4.62, -8.34, 29.34], [-1.5, -2.7, 28.98], [5.83, -6.24, 27.25], [4.62, -8.34, 26.89], [-2.13, -3.78, 25.14], [5.81, -6.28, 24.8], [3.98, -9.44, 23.09], [-2.14, -3.8, 22.69], [5.25, -7.28, 20.94], [4.62, -4.96, 20.66], [-2.21, -7.19, 31.48], [0.79, -1.99, 30.97], [-0.3, -0.63, 29.34], [-2.2, -7.17, 28.98], [-3.31, -5.84, 27.25], [-0.3, -0.62, 26.89], [1.39, -0.94, 25.13], [-3.33, -5.88, 24.8], [-0.93, -1.72, 23.06], [1.38, -0.98, 22.67], [-3.91, -6.86, 20.96], [4.01, -9.37, 20.67], [1.3, -4.34, 31.48], [0.09, -6.45, 30.97], [-1.0, -5.09, 29.34], [1.31, -4.33, 28.98], [0.2, -3.0, 27.25], [-1.0, -5.09, 26.89], [0.69, -5.41, 25.13], [0.18, -3.03, 24.79], [-1.64, -6.2, 23.07], [0.66, -5.46, 22.68], [-0.41, -4.02, 20.93], [-0.88, -1.62, 20.62]], "largest_force_eV_per_A": 0.018}, "run_times": ["structure search with the learned potential PET-MAD and D3 (144 atoms): 240 s on 16 vCPUs (AMD EPYC).", "r²SCAN+rVV10 relaxation of a slab in our DFT code, 3 runs (72 to 144 atoms): 25 to 128 s each on 16 vCPUs (AMD EPYC).", "r²SCAN+rVV10 single point of a slab in our DFT code, 3 runs (72 to 144 atoms): 35 to 160 s each on 16 vCPUs (AMD EPYC, Intel Xeon)."]}